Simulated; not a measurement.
{"formula": "ZrP2O7", "space_group": "Pa-3", "property": "phonon spectrum", "method": {"name": "harmonic phonons by finite displacements in r²SCAN", "program": "Our DFT code for the forces and phonopy 4.13 for the interpolation, with our own scripts for the force constants and sums", "known_error": "In our tests of r²SCAN, 11 of 136 crystals with a measured structure had an imaginary mode, and in 7 crystals whose lowest mode was at 20i to 73i cm⁻¹, VASP's lay within 9 cm⁻¹ of it."}, "notes": ["The force constants are from frozen waves at 4 distinct wavevectors, on a superlattice that is at least 16 Å across.", "The LO–TO splitting is from Born charges and ε∞ found by perturbation theory in our DFT code with r²SCAN.", "The zone's boundary is listed only where a wave doubles the cell.", "The dispersion's lines are in the reciprocal axes of the conventional cell, and run from Γ up to the wave that doubles the primitive cell. A point with * is interpolated, which is least sure for the lowest branches, and can make a real mode imaginary. At ζ = 0 the longitudinal modes have their shift for that direction. Only the lowest and the highest modes are listed, and … stands for the rest.", "A negative frequency is an imaginary one.", "The remaining notes are on the crystal's structure and ground state.", "A real form can lie above another if it is made at high pressure or temperature. DFT can also misrank two forms, as r²SCAN puts rutile above anatase, and hcp Co above bcc.", "The gap in r²SCAN is typically 20 to 30% too narrow, by our tests."], "caution": "Some of these results are doubtful; see the notes after them.", "values": {"has_imaginary_modes": true, "most_imaginary_frequency_cm-1": -83, "most_imaginary_at": "R", "highest_frequency_cm-1": 1287, "optical_frequencies_at_gamma_cm-1": [-48, -48, -36, -36, -36, 29, 29, 29, 67, 94, 94, 94, 96, 96, 96, 123, 123, 125, 151, 151, 151, 172, 172, 172, 194, 194, 194, 208, 238, 238, 244, 244, 244, 246, 246, 246, 261, 261, 265, 265, 265, 275, 275, 275, 277, 299, 299, 299, 303, 312, 312, 354, 354, 354, 361, 361, 361, 377, 377, 377, 386, 386, 386, 391, 391, 520, 530, 530, 530, 551, 551, 557, 557, 557, 560, 560, 560, 573, 573, 573, 582, 582, 596, 596, 596, 715, 724, 724, 724, 991, 991, 991, 995, 1090, 1090, 1092, 1092, 1092, 1093, 1093, 1093, 1095, 1095, 1100, 1100, 1100, 1143, 1143, 1143, 1172, 1174, 1181, 1181, 1181, 1283, 1283, 1283], "frequencies_at_zone_boundary_cm-1": {"R": [-83, -83, -83, -83, 63, 63, 63, 63, 87, 87, 87, 87, 100, 100, 100, 100, 101, 101, 101, 101, 164, 164, 164, 164, 188, 188, 188, 188, 216, 216, 216, 216, 237, 237, 237, 237, 246, 246, 246, 246, 272, 272, 272, 272, 276, 276, 276, 276, 323, 323, 323, 323, 335, 335, 335, 335, 365, 365, 365, 365, 378, 378, 378, 378, 396, 396, 396, 396, 513, 513, 513, 513, 558, 558, 558, 558, 569, 569, 569, 569, 570, 570, 570, 570, 582, 582, 582, 582, 726, 726, 726, 726, 1011, 1011, 1011, 1011, 1092, 1092, 1092, 1092, 1093, 1093, 1093, 1093, 1095, 1095, 1095, 1095, 1146, 1146, 1146, 1146, 1174, 1174, 1174, 1174, 1287, 1287, 1287, 1287], "M": [-63, -63, -63, -63, -48, -48, -48, -48, 73, 73, 73, 73, 117, 117, 117, 117, 129, 129, 129, 129, 165, 165, 165, 165, 173, 173, 173, 173, 213, 213, 213, 213, 231, 231, 231, 231, 241, 241, 241, 241, 274, 274, 274, 274, 281, 281, 281, 281, 325, 325, 325, 325, 338, 338, 338, 338, 346, 346, 346, 346, 383, 383, 383, 383, 395, 395, 395, 395, 520, 520, 520, 520, 561, 561, 561, 561, 566, 566, 566, 566, 573, 573, 573, 573, 584, 584, 584, 584, 724, 724, 724, 724, 1006, 1006, 1006, 1006, 1092, 1092, 1092, 1092, 1092, 1092, 1092, 1092, 1096, 1096, 1096, 1096, 1146, 1146, 1146, 1146, 1177, 1177, 1177, 1177, 1285, 1285, 1285, 1285], "X": [-56, -56, -55, -55, -30, -30, -27, -27, 67, 67, 74, 74, 83, 83, 113, 113, 119, 119, 132, 132, 138, 138, 165, 165, 175, 175, 192, 192, 195, 195, 208, 208, 232, 232, 241, 241, 243, 243, 261, 261, 267, 267, 269, 269, 273, 273, 291, 291, 305, 305, 328, 328, 331, 331, 334, 334, 342, 342, 358, 358, 382, 382, 386, 386, 390, 390, 392, 392, 518, 518, 544, 544, 553, 553, 555, 555, 564, 564, 567, 567, 575, 575, 576, 576, 588, 588, 588, 588, 721, 721, 724, 724, 999, 999, 1000, 1000, 1090, 1090, 1091, 1091, 1092, 1092, 1094, 1094, 1095, 1095, 1099, 1099, 1142, 1142, 1152, 1152, 1176, 1176, 1182, 1182, 1281, 1281, 1285, 1285]}, "dispersion_cm-1": {"(ζ, 0, 0)": {"ζ = 0": [-48, -48, -36, -36, -36, 0, 0, 0, 29, 29, 29, 67, 94, 94, 94, 96, 96, 96, 123, 123, 125, 151, 151, 152, 172, 172, "…", 1174, 1176, 1181, 1181, 1277, 1283, 1283, 1283], "ζ = 1/4*": [-53, -53, -46, -42, -38, -23, -21, 13, 41, 41, 63, 82, 85, 92, 102, "…", 1181, 1181, 1278, 1282, 1284, 1284], "ζ = 3/8*": [-57, -54, -54, -48, -36, -31, -28, -14, 58, 59, 65, 81, 83, 95, 111, "…", 1181, 1182, 1279, 1282, 1285, 1285], "ζ = 1/2": [-56, -56, -55, -55, -30, -30, -27, -27, 67, 67, 74, 74, 83, 83, 113, 113, 119, 119, 132, 132, 138, 138, 165, 165, 175, 175, 192, 192, 195, 195, "…", 1152, 1152, 1176, 1176, 1182, 1182, 1281, 1281, 1285, 1285]}, "(ζ, ζ, 0)": {"ζ = 0": [-48, -48, -36, -36, -36, 0, 0, 0, 29, 29, 29, 67, 94, 94, 94, 96, 96, 96, 123, 123, 125, 151, 151, 152, 172, 172, "…", 1174, 1176, 1181, 1181, 1277, 1283, 1283, 1283], "ζ = 1/4*": [-65, -64, -53, -43, -42, -33, -30, -21, 54, 65, 69, 90, 96, 97, 106, "…", 1181, 1279, 1284, 1284, 1285], "ζ = 1/3*": [-67, -66, -61, -52, -49, -40, -39, -30, 66, 72, 73, 92, 92, 103, 109, "…", 1180, 1281, 1284, 1284, 1286], "ζ = 1/2": [-63, -63, -63, -63, -48, -48, -48, -48, 73, 73, 73, 73, 117, 117, 117, 117, 129, 129, 129, 129, 165, 165, 165, 165, 173, 173, 173, 173, 213, 213, 213, 213, 231, 231, 231, 231, 241, 241, 241, 241, 274, 274, 274, 274, 281, 281, 281, 281, 325, 325, 325, 325, 338, 338, 338, 338, 346, 346, 346, 346, "…", 1092, 1092, 1092, 1092, 1096, 1096, 1096, 1096, 1146, 1146, 1146, 1146, 1177, 1177, 1177, 1177, 1285, 1285, 1285, 1285]}, "(ζ, ζ, ζ)": {"ζ = 0": [-48, -48, -36, -36, -36, 0, 0, 0, 29, 29, 29, 67, 94, 94, 94, 96, 96, 96, 123, 123, 125, 151, 151, 152, 172, 172, "…", 1174, 1176, 1181, 1181, 1277, 1283, 1283, 1283], "ζ = 1/4*": [-69, -68, -68, -51, -51, -51, 37, 37, 49, 74, 74, 81, 95, 95, 117, 122, 122, 123, 133, 145, 145, 158, 158, "…", 1179, 1179, 1180, 1281, 1285, 1285, 1285], "ζ = 1/2": [-83, -83, -83, -83, 63, 63, 63, 63, 87, 87, 87, 87, 100, 100, 100, 100, 101, 101, 101, 101, 164, 164, 164, 164, 188, 188, 188, 188, 216, 216, 216, 216, 237, 237, 237, 237, 246, 246, 246, 246, 272, 272, 272, 272, 276, 276, 276, 276, 323, 323, 323, 323, 335, 335, 335, 335, 365, 365, 365, 365, "…", 1093, 1093, 1093, 1093, 1095, 1095, 1095, 1095, 1146, 1146, 1146, 1146, 1174, 1174, 1174, 1174, 1287, 1287, 1287, 1287]}}, "density_of_states": {"bin_width_cm-1": 100, "percent_of_modes": [5, 13, 15, 17, 0, 17, 0, 3, 0, 1, 12, 7, 3], "percent_imaginary": 5.8}, "mean_frequency_cm-1": null, "zero_point_energy_meV_per_atom": null, "vibrational_entropy_J_per_K_mol_atoms": null, "isochoric_heat_capacity_J_per_K_mol_atoms": null}, "structure": {"cell": {"a": 8.469}, "sites": [["Zr", "4a", 0, 0, 0], ["P", "8c", 0.3928, 0.3928, 0.3928], ["O", "4b", 0.5, 0.5, 0.5], ["O", "24d", 0.0572, 0.7241, 0.4217]], "relaxed_in": "r²SCAN", "starting_structure": "a calculated one from the Materials Project"}, "ground_state": {"method": "r²SCAN", "program": "our DFT code", "energy_above_hull_meV_per_atom": 18, "magnetic_order": "none"}, "notes_on_the_results": {"notes": ["There are imaginary modes at 4 of the 4 wavevectors that were calculated. The lowest calculated mode is 83i cm⁻¹ at R. It has 95% of its kinetic energy on O. O moves furthest. So the crystal would distort at 0 K, unless zero-point motion prevents it. Heat can make such a structure stable, which harmonic phonons can't show.", "The optical frequencies at Γ are without the shift of the longitudinal modes, which takes none above the highest.", "The sums over the modes don't count as values, since they need every mode to be real. With every imaginary mode, which is 5.8% of all, taken as a real one of the same size, the sums over the zone give a mean frequency of 506 cm⁻¹, a zero-point energy of 94.1 meV per atom, and at 298 K an entropy of 18.2 and a heat capacity of 16.1 J/(K·mol of atoms). The lowest gap in the spectrum runs from 397 to 513 cm⁻¹.", "The remaining notes are on the crystal's structure and ground state.", "The crystal lies 18 meV per atom above another structure of this formula, one built by analogy with a form of HfP₂O₇, in space group P2_1/c."]}, "run_times": {"this_property": ["Our DFT code, r²SCAN single point (40 atoms, 16 k-points): 33 s on 4 vCPUs (AMD EPYC).", "Our DFT code, r²SCAN single point, 47 runs: from 12 s (40 atoms, 16 k-points) to 36 s (80 atoms, 8 k-points) on 16 vCPUs (AMD EPYC), summing to 16 min.", "Our DFT code, r²SCAN DFPT permittivity and Born charges with their ground state (40 atoms, 3×3×3 k-mesh, further k-points of its own for the field's response): 24 s on 16 vCPUs (AMD EPYC).", "phonopy, phonon spectrum and thermal properties from given force constants (40 atoms): 11 s on 4 vCPUs (Intel Xeon).", "phonopy, phonon density of states from given force constants (40 atoms): 2 s on 4 vCPUs (Intel Xeon).", "phonopy, phonon dispersion from given force constants (40 atoms): 3 s on 4 vCPUs (Intel Xeon).", "Together these used 4.4 vCPU-hours."]}}